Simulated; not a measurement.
{"formula": "Sr2MnAlS5", "space_group": "P1", "property": "a calculation that gave no result", "of": {"calculation": "the electrons' response", "settings": {"functional": "hse06"}}, "method": {"name": "the electrons' response in HSE06, for the crystal as relaxed in r²SCAN", "program": "dft"}, "notes": ["The remaining notes are on the crystal's structure and ground state.", "r²SCAN can choose the wrong magnetic order, or give one to a crystal that really has none."], "caution": "The crystal's structure or ground state is in some doubt; see the notes after the results.", "structure": {"cell": {"a": 7.757, "b": 8.669, "c": 12.789, "alpha": 86.47, "beta": 74.04, "gamma": 77.08}, "sites": [["Sr", "1a", 0, 0, 0], ["Sr", "1a", 0.0532, 0.4961, 0.135], ["Sr", "1a", 0.1859, 0.9649, 0.6352], ["Sr", "1a", 0.3848, 0.4614, 0.4999], ["Sr", "1a", 0.5001, 0.9999, 0.9999], ["Sr", "1a", 0.5531, 0.4966, 0.1352], ["Sr", "1a", 0.6862, 0.9648, 0.6351], ["Sr", "1a", 0.8846, 0.4612, 0.5001], ["Mn", "1a", 0.2762, 0.312, 0.7851], ["Mn", "1a", 0.3168, 0.1492, 0.2851], ["Mn", "1a", 0.7751, 0.312, 0.7868], ["Mn", "1a", 0.816, 0.1492, 0.2867], ["Al", "1a", 0.0778, 0.863, 0.3819], ["Al", "1a", 0.3937, 0.5981, 0.8819], ["Al", "1a", 0.5773, 0.8632, 0.3819], ["Al", "1a", 0.8941, 0.5981, 0.8819], ["S", "1a", 0.0488, 0.7276, 0.5341], ["S", "1a", 0.1019, 0.312, 0.6607], ["S", "1a", 0.1427, 0.1491, 0.1607], ["S", "1a", 0.1882, 0.6154, 0.7791], ["S", "1a", 0.2332, 0.423, 0.3115], ["S", "1a", 0.2973, 0.7334, 0.0341], ["S", "1a", 0.3295, 0.0382, 0.8115], ["S", "1a", 0.3806, 0.8456, 0.2791], ["S", "1a", 0.3962, 0.348, 0.937], ["S", "1a", 0.4546, 0.1133, 0.437], ["S", "1a", 0.5488, 0.7279, 0.5341], ["S", "1a", 0.6022, 0.3115, 0.6599], ["S", "1a", 0.6427, 0.1496, 0.1599], ["S", "1a", 0.6882, 0.6148, 0.7794], ["S", "1a", 0.7333, 0.423, 0.3117], ["S", "1a", 0.7975, 0.7335, 0.0341], ["S", "1a", 0.8294, 0.0381, 0.8117], ["S", "1a", 0.8801, 0.8466, 0.2794], ["S", "1a", 0.8966, 0.3483, 0.9376], ["S", "1a", 0.9556, 0.1129, 0.4375]], "relaxed_in": "r²SCAN", "starting_structure": "a calculated one from the Alexandria database"}, "ground_state": {"method": "r²SCAN", "program": "dft", "energy_above_hull_meV_per_atom": 52, "magnetic_order": "antiferromagnetic"}, "notes_on_the_results": {"notes": ["This cell's response would need more memory than we allow.", "The remaining notes are on the crystal's structure and ground state.", "The crystal's structure is within 0.1 Å of space group Cc.", "The crystal's relaxation began in space group Cmc2_1 with 18 atoms in the primitive cell, and didn't keep that symmetry.", "Against the structure on which the magnetic orders were first compared, the lowest one's relaxation strains the crystal by up to 1.9% and shifts atoms by up to 0.30 Å.", "Without a U, the gap in r²SCAN of a compound with moments on an open d shell can be several times too narrow."]}, "run_times": {"this_calculation": ["HSE06 single point (72 atoms, 8 k-points, spin-polarised): 28 min on 16 vCPUs (Intel Xeon).", "HSE06 DFPT permittivity and Born charges with their ground state, out of memory (72 atoms, 8 k-points, spin-polarised): 2.5 h on 32 vCPUs (Intel Xeon).", "Together these used 86 vCPU-hours."]}}